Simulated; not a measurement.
{"material": "amorphous Sr₀.₇Ta₀.₃O₁.₄₅ on 4H-SiC", "family": "amorphous insulators on GaN and silicon carbide", "design": {"channel": "4H-SiC", "host": "Sr", "guest": "Ta", "share": 0.3, "nitrogen": 0}, "what": "one periodic stack of amorphous Sr₀.₇Ta₀.₃O₁.₄₅ and 4H-SiC(0001), with two interfaces", "formula": "Sr28Ta12C120H24O70Si120", "method": "Quenched from the melt with the learned potential PET-MAD, and partly relaxed in r²SCAN with the channel's inner planes held. The barriers use this stack's line-up, HSE06 edges for the channel, and dielectric-dependent PBE0 edges for the vibrating glass. The channel is two mirrored halves, whose backs are capped with hydrogen and face each other across a gap.", "check_against_measurements": {"summary": "Barriers for holes were compared with 18 photoemission values from three groups, mostly of simple oxides on GaN. A change of insulator within one group's values was 0.63 eV off, against 1.03 eV for predicting no change, but among the metal oxides alone it was hardly better than predicting no change. Barriers for electrons failed the same check (1.6 eV off, no better than no change), and oxynitrides, the interface's own dipole and the other properties are unchecked.", "properties": {"barrier for holes": {"bar": "missed, with an error in a change of 0.63 eV, where 0.5 was allowed and predicting no change gives 1.03", "least_change_taken_as_resolved": "0.65 eV"}}, "failed": {"barrier for electrons": "an error in a change of 1.63 eV, against a bar of 0.50 and 1.60 for predicting no change"}}, "known_limit": "Against 12 measured cases on GaN and SiC, ten of this method's conduction edges were within about 0.8 eV, as often high as low. MgO's was about 3 eV too low, and that of an oxide of Al and Ti 1.5 eV too high. So a change in the barrier for electrons between insulators was no better than predicting none.", "caveats": ["By our own rule, a cell is partly crystallised if its cations' strongest Bragg peak is over half a perfect crystal's. Glassy ones have 0.15 to 0.4 of it, and some lie between.", "The hybrid's gaps of these glasses can miss those of real films by about 2 eV either way. Silica's is 9.9 eV against a measured 8.9 (Afanas'ev and Stesmans, 2000), and MgO's barriers on GaN are 2.3 eV for holes and 0.1 for electrons, against a measured 1.2 and 2.8 (Supardan and colleagues, 2019)."], "quench_ps": 13.8, "partly_crystallised": false, "strongest_bragg_peak_of_the_cations": 0.263, "barriers_ev": {"electrons": -0.089, "holes": 2.449}, "r2scan_gap_at_one_k_point_ev": 1.118, "largest_force_left_ev_angstrom": 0.313, "structure_from_learned_potential": {"lattice_angstrom": [[9.228, 5.328, 0.0], [-9.228, 5.328, 0.0], [0.0, 0.0, 49.871]], "sites_fractional": [["Si", 0.9996, 0.4951, 0.5505], ["Si", 0.1663, 0.8338, 0.5518], ["Si", 0.0023, 0.0041, 0.5524], ["Si", 0.172, 0.3363, 0.5485], ["Si", 0.3327, 0.6676, 0.5488], ["Si", 0.3377, 0.1728, 0.5505], ["Si", 0.5024, 0.5039, 0.5486], ["Si", 0.665, 0.8344, 0.5494], ["Si", 0.4986, 0.0009, 0.5489], ["Si", 0.6689, 0.3327, 0.5485], ["Si", 0.834, 0.6665, 0.5525], ["Si", 0.8312, 0.1646, 0.5488], ["C", 0.1658, 0.6665, 0.5376], ["C", 0.3327, 0.0012, 0.5376], ["C", 0.168, 0.1677, 0.5374], ["C", 0.3356, 0.5034, 0.5361], ["C", 0.4988, 0.8343, 0.5366], ["C", 0.504, 0.3375, 0.5367], ["C", 0.6698, 0.6696, 0.5375], ["C", 0.8339, 0.9994, 0.5375], ["C", 0.6657, 0.1654, 0.5362], ["C", 0.8349, 0.5013, 0.5377], ["C", 0.9997, 0.8347, 0.5389], ["C", 0.0008, 0.3303, 0.5368], ["Si", 0.1662, 0.6669, 0.4995], ["Si", 0.3326, 0.9999, 0.4996], ["Si", 0.1663, 0.1661, 0.4995], ["Si", 0.3336, 0.5006, 0.4986], ["Si", 0.4996, 0.8335, 0.4988], ["Si", 0.5007, 0.334, 0.499], ["Si", 0.668, 0.6674, 0.4994], ["Si", 0.8339, 0.9997, 0.4994], ["Si", 0.6662, 0.1663, 0.4986], ["Si", 0.8338, 0.501, 0.4996], ["Si", 0.9998, 0.8336, 0.5003], ["Si", 0.0001, 0.3326, 0.4991], ["C", 0.1667, 0.5, 0.4865], ["C", 0.3333, 0.8333, 0.4865], ["C", 0.1667, 1.0, 0.4865], ["C", 0.3333, 0.3333, 0.4865], ["C", 0.5, 0.6667, 0.4865], ["C", 0.5, 0.1667, 0.4865], ["C", 0.6667, 0.5, 0.4865], ["C", 0.8333, 0.8333, 0.4865], ["C", 0.6667, 1.0, 0.4865], ["C", 0.8333, 0.3333, 0.4865], ["C", 0.0, 0.6667, 0.4865], ["C", 0.0, 0.1667, 0.4865], ["Si", 0.1667, 0.5, 0.4485], ["Si", 0.3333, 0.8333, 0.4485], ["Si", 0.1667, 1.0, 0.4485], ["Si", 0.3333, 0.3333, 0.4485], ["Si", 0.5, 0.6667, 0.4485], ["Si", 0.5, 0.1667, 0.4485], ["Si", 0.6667, 0.5, 0.4485], ["Si", 0.8333, 0.8333, 0.4485], ["Si", 0.6667, 1.0, 0.4485], ["Si", 0.8333, 0.3333, 0.4485], ["Si", 0.0, 0.6667, 0.4485], ["Si", 0.0, 0.1667, 0.4485], ["C", 0.1667, 0.6667, 0.4359], ["C", 0.3333, 0.0, 0.4359], ["C", 0.1667, 0.1667, 0.4359], ["C", 0.3333, 0.5, 0.4359], ["C", 0.5, 0.8333, 0.4359], ["C", 0.5, 0.3333, 0.4359], ["C", 0.6667, 0.6667, 0.4359], ["C", 0.8333, 0.0, 0.4359], ["C", 0.6667, 0.1667, 0.4359], ["C", 0.8333, 0.5, 0.4359], ["C", 0.0, 0.8333, 0.4359], ["C", 0.0, 0.3333, 0.4359], ["Si", 0.1667, 0.6667, 0.398], ["Si", 0.3333, 0.0, 0.398], ["Si", 0.1667, 0.1667, 0.398], ["Si", 0.3333, 0.5, 0.398], ["Si", 0.5, 0.8333, 0.398], ["Si", 0.5, 0.3333, 0.398], ["Si", 0.6667, 0.6667, 0.398], ["Si", 0.8333, 0.0, 0.398], ["Si", 0.6667, 0.1667, 0.398], ["Si", 0.8333, 0.5, 0.398], ["Si", 0.0, 0.8333, 0.398], ["Si", 0.0, 0.3333, 0.398], ["C", 1.0, 0.5, 0.3855], ["C", 0.1667, 0.8333, 0.3855], ["C", 0.0, 0.0, 0.3855], ["C", 0.1667, 0.3333, 0.3855], ["C", 0.3333, 0.6667, 0.3855], ["C", 0.3333, 0.1667, 0.3855], ["C", 0.5, 0.5, 0.3855], ["C", 0.6667, 0.8333, 0.3855], ["C", 0.5, 1.0, 0.3855], ["C", 0.6667, 0.3333, 0.3855], ["C", 0.8333, 0.6667, 0.3855], ["C", 0.8333, 0.1667, 0.3855], ["Si", 1.0, 0.5, 0.3476], ["Si", 0.1667, 0.8333, 0.3476], ["Si", 0.0, 0.0, 0.3476], ["Si", 0.1667, 0.3333, 0.3476], ["Si", 0.3333, 0.6667, 0.3476], ["Si", 0.3333, 0.1667, 0.3476], ["Si", 0.5, 0.5, 0.3476], ["Si", 0.6667, 0.8333, 0.3476], ["Si", 0.5, 1.0, 0.3476], ["Si", 0.6667, 0.3333, 0.3476], ["Si", 0.8333, 0.6667, 0.3476], ["Si", 0.8333, 0.1667, 0.3476], ["C", 0.1667, 0.6667, 0.3349], ["C", 0.3333, 0.0, 0.3349], ["C", 0.1667, 0.1667, 0.3349], ["C", 0.3333, 0.5, 0.3349], ["C", 0.5, 0.8333, 0.3349], ["C", 0.5, 0.3333, 0.3349], ["C", 0.6667, 0.6667, 0.3349], ["C", 0.8333, 0.0, 0.3349], ["C", 0.6667, 0.1667, 0.3349], ["C", 0.8333, 0.5, 0.3349], ["C", 0.0, 0.8333, 0.3349], ["C", 0.0, 0.3333, 0.3349], ["H", 0.1667, 0.6667, 0.3134], ["H", 0.3333, 0.0, 0.3134], ["H", 0.1667, 0.1667, 0.3134], ["H", 0.3333, 0.5, 0.3134], ["H", 0.5, 0.8333, 0.3134], ["H", 0.5, 0.3333, 0.3134], ["H", 0.6667, 0.6667, 0.3134], ["H", 0.8333, 0.0, 0.3134], ["H", 0.6667, 0.1667, 0.3134], ["H", 0.8333, 0.5, 0.3134], ["H", 0.0, 0.8333, 0.3134], ["H", 0.0, 0.3333, 0.3134], ["Si", 0.0002, 0.5033, 0.9975], ["Si", 0.167, 0.8368, 0.997], ["Si", 0.9981, 0.9993, 0.999], ["Si", 0.1593, 0.3244, 0.9989], ["Si", 0.3312, 0.6717, 0.9989], ["Si", 0.3377, 0.1713, 0.0004], ["Si", 0.4972, 0.5013, 0.9999], ["Si", 0.6596, 0.8277, 0.0003], ["Si", 0.5102, 0.0038, 0.9998], ["Si", 0.6653, 0.3392, 0.9993], ["Si", 0.8284, 0.6688, 0.9996], ["Si", 0.8327, 0.1718, 0.0098], ["C", 0.1642, 0.6694, 0.0116], ["C", 0.3374, 0.0017, 0.0111], ["C", 0.1657, 0.1637, 0.0127], ["C", 0.3278, 0.4985, 0.0112], ["C", 0.4994, 0.8337, 0.0132], ["C", 0.5007, 0.3377, 0.0132], ["C", 0.663, 0.6664, 0.0134], ["C", 0.8293, 0.0002, 0.0123], ["C", 0.667, 0.1742, 0.0139], ["C", 0.8335, 0.5026, 0.0116], ["C", 0.9989, 0.8342, 0.0118], ["C", 0.0012, 0.3377, 0.0131], ["Si", 0.1659, 0.6677, 0.0495], ["Si", 0.3332, 0.9992, 0.0496], ["Si", 0.1671, 0.166, 0.0502], ["Si", 0.3324, 0.4997, 0.0496], ["Si", 0.499, 0.8325, 0.0505], ["Si", 0.5003, 0.3347, 0.0506], ["Si", 0.6655, 0.666, 0.0507], ["Si", 0.8326, 0.9987, 0.0512], ["Si", 0.6655, 0.1682, 0.0517], ["Si", 0.8338, 0.5012, 0.0497], ["Si", 0.0008, 0.8334, 0.0497], ["Si", 0.0017, 0.3359, 0.0513], ["C", 0.1667, 0.5, 0.063], ["C", 0.3333, 0.8333, 0.063], ["C", 0.1667, 1.0, 0.063], ["C", 0.3333, 0.3333, 0.063], ["C", 0.5, 0.6667, 0.063], ["C", 0.5, 0.1667, 0.063], ["C", 0.6667, 0.5, 0.063], ["C", 0.8333, 0.8333, 0.063], ["C", 0.6667, 1.0, 0.063], ["C", 0.8333, 0.3333, 0.063], ["C", 0.0, 0.6667, 0.063], ["C", 0.0, 0.1667, 0.063], ["Si", 0.1667, 0.5, 0.101], ["Si", 0.3333, 0.8333, 0.101], ["Si", 0.1667, 1.0, 0.101], ["Si", 0.3333, 0.3333, 0.101], ["Si", 0.5, 0.6667, 0.101], ["Si", 0.5, 0.1667, 0.101], ["Si", 0.6667, 0.5, 0.101], ["Si", 0.8333, 0.8333, 0.101], ["Si", 0.6667, 1.0, 0.101], ["Si", 0.8333, 0.3333, 0.101], ["Si", 0.0, 0.6667, 0.101], ["Si", 0.0, 0.1667, 0.101], ["C", 0.1667, 0.6667, 0.1136], ["C", 0.3333, 0.0, 0.1136], ["C", 0.1667, 0.1667, 0.1136], ["C", 0.3333, 0.5, 0.1136], ["C", 0.5, 0.8333, 0.1136], ["C", 0.5, 0.3333, 0.1136], ["C", 0.6667, 0.6667, 0.1136], ["C", 0.8333, 0.0, 0.1136], ["C", 0.6667, 0.1667, 0.1136], ["C", 0.8333, 0.5, 0.1136], ["C", 0.0, 0.8333, 0.1136], ["C", 0.0, 0.3333, 0.1136], ["Si", 0.1667, 0.6667, 0.1515], ["Si", 0.3333, 0.0, 0.1515], ["Si", 0.1667, 0.1667, 0.1515], ["Si", 0.3333, 0.5, 0.1515], ["Si", 0.5, 0.8333, 0.1515], ["Si", 0.5, 0.3333, 0.1515], ["Si", 0.6667, 0.6667, 0.1515], ["Si", 0.8333, 0.0, 0.1515], ["Si", 0.6667, 0.1667, 0.1515], ["Si", 0.8333, 0.5, 0.1515], ["Si", 0.0, 0.8333, 0.1515], ["Si", 0.0, 0.3333, 0.1515], ["C", 1.0, 0.5, 0.164], ["C", 0.1667, 0.8333, 0.164], ["C", 0.0, 0.0, 0.164], ["C", 0.1667, 0.3333, 0.164], ["C", 0.3333, 0.6667, 0.164], ["C", 0.3333, 0.1667, 0.164], ["C", 0.5, 0.5, 0.164], ["C", 0.6667, 0.8333, 0.164], ["C", 0.5, 1.0, 0.164], ["C", 0.6667, 0.3333, 0.164], ["C", 0.8333, 0.6667, 0.164], ["C", 0.8333, 0.1667, 0.164], ["Si", 1.0, 0.5, 0.2019], ["Si", 0.1667, 0.8333, 0.2019], ["Si", 0.0, 0.0, 0.2019], ["Si", 0.1667, 0.3333, 0.2019], ["Si", 0.3333, 0.6667, 0.2019], ["Si", 0.3333, 0.1667, 0.2019], ["Si", 0.5, 0.5, 0.2019], ["Si", 0.6667, 0.8333, 0.2019], ["Si", 0.5, 1.0, 0.2019], ["Si", 0.6667, 0.3333, 0.2019], ["Si", 0.8333, 0.6667, 0.2019], ["Si", 0.8333, 0.1667, 0.2019], ["C", 0.1667, 0.6667, 0.2146], ["C", 0.3333, 0.0, 0.2146], ["C", 0.1667, 0.1667, 0.2146], ["C", 0.3333, 0.5, 0.2146], ["C", 0.5, 0.8333, 0.2146], ["C", 0.5, 0.3333, 0.2146], ["C", 0.6667, 0.6667, 0.2146], ["C", 0.8333, 0.0, 0.2146], ["C", 0.6667, 0.1667, 0.2146], ["C", 0.8333, 0.5, 0.2146], ["C", 0.0, 0.8333, 0.2146], ["C", 0.0, 0.3333, 0.2146], ["H", 0.1667, 0.6667, 0.236], ["H", 0.3333, 0.0, 0.236], ["H", 0.1667, 0.1667, 0.236], ["H", 0.3333, 0.5, 0.236], ["H", 0.5, 0.8333, 0.236], ["H", 0.5, 0.3333, 0.236], ["H", 0.6667, 0.6667, 0.236], ["H", 0.8333, 0.0, 0.236], ["H", 0.6667, 0.1667, 0.236], ["H", 0.8333, 0.5, 0.236], ["H", 0.0, 0.8333, 0.236], ["H", 0.0, 0.3333, 0.236], ["O", 0.5009, 0.5059, 0.9665], ["O", 0.808, 0.8101, 0.918], ["Ta", 0.9293, 0.8959, 0.8864], ["Sr", 0.1975, 0.8742, 0.8484], ["Ta", 0.5663, 0.9351, 0.7879], ["Sr", 0.2746, 0.032, 0.6156], ["O", 0.0857, 0.6241, 0.6817], ["O", 0.6515, 0.9979, 0.6255], ["Sr", 0.938, 0.2722, 0.8365], ["Sr", 0.7663, 0.8381, 0.8228], ["Ta", 0.3426, 0.4906, 0.6076], ["O", 0.7692, 0.6815, 0.7154], ["O", 0.3378, 0.6892, 0.967], ["O", 0.0747, 0.6313, 0.83], ["O", 0.4956, 0.5118, 0.5815], ["O", 0.7344, 0.1943, 0.8652], ["O", 0.2181, 0.3639, 0.8347], ["O", 0.3441, 0.672, 0.5828], ["O", 0.0716, 0.8554, 0.9011], ["Sr", 0.0719, 0.8456, 0.6873], ["Sr", 0.3176, 0.016, 0.7605], ["O", 0.9992, 0.5483, 0.7764], ["O", 0.9979, 0.4753, 0.5821], ["Sr", 0.5104, 0.6853, 0.7322], ["Sr", 0.6961, 0.0459, 0.723], ["Sr", 0.3172, 0.635, 0.6696], ["O", 0.6718, 0.3148, 0.5816], ["O", 0.662, 0.8169, 0.9674], ["O", 0.9148, 0.3153, 0.7279], ["O", 0.3445, 0.3247, 0.9211], ["O", 0.5623, 0.0221, 0.9692], ["O", 0.7045, 0.0675, 0.8116], ["Sr", 0.252, 0.5733, 0.7986], ["Sr", 0.4046, 0.8951, 0.9359], ["Sr", 0.2857, 0.2723, 0.8736], ["O", 0.8137, 0.1593, 0.5817], ["O", 0.9904, 0.0301, 0.6503], ["O", 0.1338, 0.2955, 0.6858], ["Sr", 0.0091, 0.2291, 0.6126], ["Sr", 0.1635, 0.0594, 0.9364], ["O", 0.3543, 0.1918, 0.968], ["O", 0.9776, 0.9969, 0.9672], ["O", 0.1676, 0.8469, 0.9641], ["O", 0.2791, 0.551, 0.7501], ["O", 0.5763, 0.0836, 0.7612], ["Ta", 0.6851, 0.1869, 0.6083], ["Ta", 0.6447, 0.6695, 0.9398], ["O", 0.4632, 0.155, 0.9197], ["O", 0.4813, 0.8428, 0.7016], ["Sr", 0.8185, 0.8416, 0.615], ["O", 0.2934, 0.1485, 0.8318], ["O", 0.6422, 0.0068, 0.9138], ["O", 0.6877, 0.9007, 0.7612], ["Ta", 0.6746, 0.5768, 0.685], ["Ta", 0.6404, 0.006, 0.8775], ["O", 0.9484, 0.0175, 0.7127], ["Sr", 0.2645, 0.4862, 0.9397], ["O", 0.7779, 0.661, 0.6535], ["O", 0.001, 0.4958, 0.9654], ["O", 0.1931, 0.4842, 0.6291], ["Ta", 0.164, 0.2012, 0.8096], ["Ta", 0.9673, 0.1161, 0.6809], ["Ta", 0.4924, 0.8365, 0.6071], ["O", 0.9349, 0.8146, 0.8539], ["Sr", 0.6323, 0.458, 0.6138], ["O", 0.5399, 0.1892, 0.6292], ["O", 0.1693, 0.8319, 0.5842], ["O", 0.3526, 0.192, 0.582], ["Sr", 0.4987, 0.015, 0.6667], ["Ta", 0.5, 0.3139, 0.9392], ["O", 0.7506, 0.9149, 0.8688], ["O", 0.6472, 0.8353, 0.5822], ["O", 0.3791, 0.3733, 0.6297], ["O", 0.4877, 0.5478, 0.6884], ["Sr", 0.8306, 0.2819, 0.7722], ["O", 0.0662, 0.3016, 0.7907], ["O", 0.1275, 0.2966, 0.9675], ["O", 0.0455, 0.0962, 0.8912], ["O", 0.9905, 0.069, 0.8237], ["O", 0.0005, 0.0173, 0.5851], ["O", 0.3881, 0.927, 0.8004], ["O", 0.775, 0.3944, 0.8141], ["O", 0.2863, 0.0354, 0.6699], ["Sr", 0.8088, 0.0675, 0.9492], ["O", 0.8004, 0.1275, 0.6776], ["O", 0.8064, 0.6676, 0.9675], ["O", 0.5041, 0.9967, 0.5828], ["O", 0.6519, 0.5022, 0.9243], ["Sr", 0.5443, 0.1653, 0.8297], ["O", 0.2016, 0.1517, 0.7746], ["Ta", 0.9228, 0.584, 0.8061], ["Sr", 0.88, 0.3874, 0.6798], ["Sr", 0.1067, 0.6134, 0.7313], ["O", 0.4527, 0.9428, 0.8648], ["O", 0.3525, 0.8288, 0.6315], ["Sr", 0.9555, 0.6476, 0.9365], ["O", 0.8368, 0.3158, 0.6296], ["O", 0.1178, 0.8449, 0.7356], ["O", 0.8225, 0.6584, 0.5854], ["O", 0.4992, 0.6692, 0.9211], ["O", 0.8715, 0.7212, 0.7962], ["O", 0.4956, 0.6766, 0.6256], ["O", 0.5133, 0.7514, 0.8029], ["Sr", 0.13, 0.298, 0.7416], ["Sr", 0.0842, 0.6334, 0.6154], ["O", 0.1982, 0.3588, 0.5815], ["Sr", 0.3561, 0.2762, 0.6732], ["Sr", 0.9128, 0.8532, 0.7517], ["O", 0.6469, 0.331, 0.967], ["O", 0.6411, 0.3883, 0.6846]]}, "structure_after_r2scan": {"lattice_angstrom": [[9.228, 5.328, 0.0], [-9.228, 5.328, 0.0], [0.0, 0.0, 49.871]], "sites_fractional": [["Si", 0.9984, 0.4936, 0.5505], ["Si", 0.1648, 0.8319, 0.5514], ["Si", 0.0016, 0.0032, 0.5516], ["Si", 0.1707, 0.3341, 0.5481], ["Si", 0.3316, 0.6654, 0.5485], ["Si", 0.3363, 0.1702, 0.5499], ["Si", 0.5013, 0.5016, 0.548], ["Si", 0.6645, 0.8325, 0.5492], ["Si", 0.4971, 0.9983, 0.5486], ["Si", 0.6665, 0.3299, 0.5484], ["Si", 0.8329, 0.6654, 0.5517], ["Si", 0.8289, 0.163, 0.5488], ["C", 0.1647, 0.6648, 0.5377], ["C", 0.3316, 0.999, 0.5375], ["C", 0.1674, 0.1664, 0.5371], ["C", 0.3344, 0.5015, 0.536], ["C", 0.4981, 0.8324, 0.5366], ["C", 0.5028, 0.3354, 0.5365], ["C", 0.6684, 0.668, 0.5372], ["C", 0.8327, 0.9984, 0.5375], ["C", 0.664, 0.1636, 0.5361], ["C", 0.8335, 0.499, 0.5378], ["C", 0.9991, 0.8337, 0.5386], ["C", 0.9995, 0.3288, 0.537], ["Si", 0.166, 0.6665, 0.4995], ["Si", 0.3326, 0.9995, 0.4995], ["Si", 0.1662, 0.1659, 0.4993], ["Si", 0.3334, 0.5003, 0.4985], ["Si", 0.4994, 0.8331, 0.4988], ["Si", 0.5007, 0.3338, 0.4989], ["Si", 0.6677, 0.6672, 0.4992], ["Si", 0.8337, 0.9995, 0.4994], ["Si", 0.6659, 0.166, 0.4986], ["Si", 0.8335, 0.5004, 0.4996], ["Si", 0.9997, 0.8335, 0.5001], ["Si", 0.9998, 0.3322, 0.4991], ["C", 0.1667, 0.5, 0.4865], ["C", 0.3333, 0.8333, 0.4865], ["C", 0.1667, 1.0, 0.4865], ["C", 0.3333, 0.3333, 0.4865], ["C", 0.5, 0.6667, 0.4865], ["C", 0.5, 0.1667, 0.4865], ["C", 0.6667, 0.5, 0.4865], ["C", 0.8333, 0.8333, 0.4865], ["C", 0.6667, 1.0, 0.4865], ["C", 0.8333, 0.3333, 0.4865], ["C", 0.0, 0.6667, 0.4865], ["C", 0.0, 0.1667, 0.4865], ["Si", 0.1667, 0.5, 0.4485], ["Si", 0.3333, 0.8333, 0.4485], ["Si", 0.1667, 1.0, 0.4485], ["Si", 0.3333, 0.3333, 0.4485], ["Si", 0.5, 0.6667, 0.4485], ["Si", 0.5, 0.1667, 0.4485], ["Si", 0.6667, 0.5, 0.4485], ["Si", 0.8333, 0.8333, 0.4485], ["Si", 0.6667, 1.0, 0.4485], ["Si", 0.8333, 0.3333, 0.4485], ["Si", 0.0, 0.6667, 0.4485], ["Si", 0.0, 0.1667, 0.4485], ["C", 0.1667, 0.6667, 0.4359], ["C", 0.3333, 0.0, 0.4359], ["C", 0.1667, 0.1667, 0.4359], ["C", 0.3333, 0.5, 0.4359], ["C", 0.5, 0.8333, 0.4359], ["C", 0.5, 0.3333, 0.4359], ["C", 0.6667, 0.6667, 0.4359], ["C", 0.8333, 0.0, 0.4359], ["C", 0.6667, 0.1667, 0.4359], ["C", 0.8333, 0.5, 0.4359], ["C", 0.0, 0.8333, 0.4359], ["C", 0.0, 0.3333, 0.4359], ["Si", 0.1667, 0.6667, 0.398], ["Si", 0.3333, 0.0, 0.398], ["Si", 0.1667, 0.1667, 0.398], ["Si", 0.3333, 0.5, 0.398], ["Si", 0.5, 0.8333, 0.398], ["Si", 0.5, 0.3333, 0.398], ["Si", 0.6667, 0.6667, 0.398], ["Si", 0.8333, 0.0, 0.398], ["Si", 0.6667, 0.1667, 0.398], ["Si", 0.8333, 0.5, 0.398], ["Si", 0.0, 0.8333, 0.398], ["Si", 0.0, 0.3333, 0.398], ["C", 1.0, 0.5, 0.3855], ["C", 0.1667, 0.8333, 0.3855], ["C", 0.0, 0.0, 0.3855], ["C", 0.1667, 0.3333, 0.3855], ["C", 0.3333, 0.6667, 0.3855], ["C", 0.3333, 0.1667, 0.3855], ["C", 0.5, 0.5, 0.3855], ["C", 0.6667, 0.8333, 0.3855], ["C", 0.5, 1.0, 0.3855], ["C", 0.6667, 0.3333, 0.3855], ["C", 0.8333, 0.6667, 0.3855], ["C", 0.8333, 0.1667, 0.3855], ["Si", 1.0, 0.5, 0.3476], ["Si", 0.1667, 0.8333, 0.3476], ["Si", 0.0, 0.0, 0.3476], ["Si", 0.1667, 0.3333, 0.3476], ["Si", 0.3333, 0.6667, 0.3476], ["Si", 0.3333, 0.1667, 0.3476], ["Si", 0.5, 0.5, 0.3476], ["Si", 0.6667, 0.8333, 0.3476], ["Si", 0.5, 1.0, 0.3476], ["Si", 0.6667, 0.3333, 0.3476], ["Si", 0.8333, 0.6667, 0.3476], ["Si", 0.8333, 0.1667, 0.3476], ["C", 0.1667, 0.6667, 0.3349], ["C", 0.3333, 0.0, 0.3349], ["C", 0.1667, 0.1667, 0.3349], ["C", 0.3333, 0.5, 0.3349], ["C", 0.5, 0.8333, 0.3349], ["C", 0.5, 0.3333, 0.3349], ["C", 0.6667, 0.6667, 0.3349], ["C", 0.8333, 0.0, 0.3349], ["C", 0.6667, 0.1667, 0.3349], ["C", 0.8333, 0.5, 0.3349], ["C", 0.0, 0.8333, 0.3349], ["C", 0.0, 0.3333, 0.3349], ["H", 0.1667, 0.6667, 0.3134], ["H", 0.3333, 0.0, 0.3134], ["H", 0.1667, 0.1667, 0.3134], ["H", 0.3333, 0.5, 0.3134], ["H", 0.5, 0.8333, 0.3134], ["H", 0.5, 0.3333, 0.3134], ["H", 0.6667, 0.6667, 0.3134], ["H", 0.8333, 0.0, 0.3134], ["H", 0.6667, 0.1667, 0.3134], ["H", 0.8333, 0.5, 0.3134], ["H", 0.0, 0.8333, 0.3134], ["H", 0.0, 0.3333, 0.3134], ["Si", 0.9994, 0.502, 0.9976], ["Si", 0.1661, 0.837, 0.9973], ["Si", 0.9956, 0.9993, 0.9992], ["Si", 0.1605, 0.325, 0.9985], ["Si", 0.3303, 0.6717, 0.9983], ["Si", 0.3374, 0.1701, 0.0001], ["Si", 0.4974, 0.501, 0.9997], ["Si", 0.6594, 0.8268, 0.0004], ["Si", 0.508, 0.0023, 0.9999], ["Si", 0.6651, 0.3379, 0.9994], ["Si", 0.829, 0.6678, 0.9998], ["Si", 0.8328, 0.1713, 0.0101], ["C", 0.1639, 0.6692, 0.0114], ["C", 0.3365, 0.0013, 0.0112], ["C", 0.1658, 0.1636, 0.0122], ["C", 0.3284, 0.4992, 0.0107], ["C", 0.4985, 0.8325, 0.0129], ["C", 0.4999, 0.3368, 0.0129], ["C", 0.6633, 0.6654, 0.0132], ["C", 0.828, 0.9993, 0.0126], ["C", 0.6665, 0.1728, 0.0137], ["C", 0.8331, 0.5017, 0.0116], ["C", 0.9983, 0.8343, 0.0117], ["C", 0.0015, 0.3368, 0.0128], ["Si", 0.1658, 0.6676, 0.0494], ["Si", 0.3331, 0.9991, 0.0496], ["Si", 0.1672, 0.1659, 0.05], ["Si", 0.3325, 0.4997, 0.0494], ["Si", 0.4987, 0.8321, 0.0503], ["Si", 0.5001, 0.3346, 0.0504], ["Si", 0.6652, 0.6657, 0.0506], ["Si", 0.8322, 0.9985, 0.0514], ["Si", 0.6656, 0.168, 0.0517], ["Si", 0.8336, 0.5009, 0.0498], ["Si", 0.0007, 0.8334, 0.0497], ["Si", 0.0017, 0.3356, 0.0512], ["C", 0.1667, 0.5, 0.063], ["C", 0.3333, 0.8333, 0.063], ["C", 0.1667, 1.0, 0.063], ["C", 0.3333, 0.3333, 0.063], ["C", 0.5, 0.6667, 0.063], ["C", 0.5, 0.1667, 0.063], ["C", 0.6667, 0.5, 0.063], ["C", 0.8333, 0.8333, 0.063], ["C", 0.6667, 1.0, 0.063], ["C", 0.8333, 0.3333, 0.063], ["C", 0.0, 0.6667, 0.063], ["C", 0.0, 0.1667, 0.063], ["Si", 0.1667, 0.5, 0.101], ["Si", 0.3333, 0.8333, 0.101], ["Si", 0.1667, 1.0, 0.101], ["Si", 0.3333, 0.3333, 0.101], ["Si", 0.5, 0.6667, 0.101], ["Si", 0.5, 0.1667, 0.101], ["Si", 0.6667, 0.5, 0.101], ["Si", 0.8333, 0.8333, 0.101], ["Si", 0.6667, 1.0, 0.101], ["Si", 0.8333, 0.3333, 0.101], ["Si", 0.0, 0.6667, 0.101], ["Si", 0.0, 0.1667, 0.101], ["C", 0.1667, 0.6667, 0.1136], ["C", 0.3333, 0.0, 0.1136], ["C", 0.1667, 0.1667, 0.1136], ["C", 0.3333, 0.5, 0.1136], ["C", 0.5, 0.8333, 0.1136], ["C", 0.5, 0.3333, 0.1136], ["C", 0.6667, 0.6667, 0.1136], ["C", 0.8333, 0.0, 0.1136], ["C", 0.6667, 0.1667, 0.1136], ["C", 0.8333, 0.5, 0.1136], ["C", 0.0, 0.8333, 0.1136], ["C", 0.0, 0.3333, 0.1136], ["Si", 0.1667, 0.6667, 0.1515], ["Si", 0.3333, 0.0, 0.1515], ["Si", 0.1667, 0.1667, 0.1515], ["Si", 0.3333, 0.5, 0.1515], ["Si", 0.5, 0.8333, 0.1515], ["Si", 0.5, 0.3333, 0.1515], ["Si", 0.6667, 0.6667, 0.1515], ["Si", 0.8333, 0.0, 0.1515], ["Si", 0.6667, 0.1667, 0.1515], ["Si", 0.8333, 0.5, 0.1515], ["Si", 0.0, 0.8333, 0.1515], ["Si", 0.0, 0.3333, 0.1515], ["C", 1.0, 0.5, 0.164], ["C", 0.1667, 0.8333, 0.164], ["C", 0.0, 0.0, 0.164], ["C", 0.1667, 0.3333, 0.164], ["C", 0.3333, 0.6667, 0.164], ["C", 0.3333, 0.1667, 0.164], ["C", 0.5, 0.5, 0.164], ["C", 0.6667, 0.8333, 0.164], ["C", 0.5, 1.0, 0.164], ["C", 0.6667, 0.3333, 0.164], ["C", 0.8333, 0.6667, 0.164], ["C", 0.8333, 0.1667, 0.164], ["Si", 1.0, 0.5, 0.2019], ["Si", 0.1667, 0.8333, 0.2019], ["Si", 0.0, 0.0, 0.2019], ["Si", 0.1667, 0.3333, 0.2019], ["Si", 0.3333, 0.6667, 0.2019], ["Si", 0.3333, 0.1667, 0.2019], ["Si", 0.5, 0.5, 0.2019], ["Si", 0.6667, 0.8333, 0.2019], ["Si", 0.5, 1.0, 0.2019], ["Si", 0.6667, 0.3333, 0.2019], ["Si", 0.8333, 0.6667, 0.2019], ["Si", 0.8333, 0.1667, 0.2019], ["C", 0.1667, 0.6667, 0.2146], ["C", 0.3333, 0.0, 0.2146], ["C", 0.1667, 0.1667, 0.2146], ["C", 0.3333, 0.5, 0.2146], ["C", 0.5, 0.8333, 0.2146], ["C", 0.5, 0.3333, 0.2146], ["C", 0.6667, 0.6667, 0.2146], ["C", 0.8333, 0.0, 0.2146], ["C", 0.6667, 0.1667, 0.2146], ["C", 0.8333, 0.5, 0.2146], ["C", 0.0, 0.8333, 0.2146], ["C", 0.0, 0.3333, 0.2146], ["H", 0.1667, 0.6667, 0.236], ["H", 0.3333, 0.0, 0.236], ["H", 0.1667, 0.1667, 0.236], ["H", 0.3333, 0.5, 0.236], ["H", 0.5, 0.8333, 0.236], ["H", 0.5, 0.3333, 0.236], ["H", 0.6667, 0.6667, 0.236], ["H", 0.8333, 0.0, 0.236], ["H", 0.6667, 0.1667, 0.236], ["H", 0.8333, 0.5, 0.236], ["H", 0.0, 0.8333, 0.236], ["H", 0.0, 0.3333, 0.236], ["O", 0.5036, 0.5061, 0.966], ["O", 0.8231, 0.8019, 0.9178], ["Ta", 0.9375, 0.8824, 0.8856], ["Sr", 0.1953, 0.8472, 0.8502], ["Ta", 0.5986, 0.9086, 0.7833], ["Sr", 0.2599, 0.0291, 0.6141], ["O", 0.1134, 0.6049, 0.6831], ["O", 0.6503, 0.9931, 0.6254], ["Sr", 0.9477, 0.1979, 0.8379], ["Sr", 0.7753, 0.7941, 0.8214], ["Ta", 0.3427, 0.4823, 0.6072], ["O", 0.8128, 0.6757, 0.7145], ["O", 0.3359, 0.6896, 0.9662], ["O", 0.0906, 0.6074, 0.8308], ["O", 0.4952, 0.5076, 0.581], ["O", 0.735, 0.1536, 0.8628], ["O", 0.2384, 0.3206, 0.8334], ["O", 0.3424, 0.6677, 0.5827], ["O", 0.0968, 0.867, 0.9001], ["Sr", 0.1016, 0.8262, 0.6902], ["Sr", 0.3629, 0.0017, 0.7521], ["O", 0.0268, 0.5132, 0.7773], ["O", 0.9962, 0.4739, 0.5823], ["Sr", 0.5386, 0.6592, 0.7316], ["Sr", 0.7481, 0.0175, 0.7183], ["Sr", 0.3384, 0.6032, 0.6698], ["O", 0.6639, 0.3081, 0.5817], ["O", 0.6632, 0.8161, 0.9672], ["O", 0.9529, 0.2904, 0.7267], ["O", 0.3451, 0.3181, 0.9206], ["O", 0.5552, 0.0203, 0.9689], ["O", 0.7319, 0.0321, 0.8086], ["Sr", 0.2725, 0.5371, 0.7974], ["Sr", 0.3972, 0.8974, 0.9359], ["Sr", 0.3079, 0.2402, 0.8737], ["O", 0.807, 0.1561, 0.5818], ["O", 0.055, 0.0186, 0.6483], ["O", 0.1941, 0.2892, 0.6854], ["Sr", 0.0021, 0.2283, 0.6116], ["Sr", 0.1545, 0.0643, 0.9379], ["O", 0.3553, 0.1868, 0.9672], ["O", 0.969, 0.9986, 0.9675], ["O", 0.1657, 0.8492, 0.9643], ["O", 0.3047, 0.523, 0.749], ["O", 0.621, 0.0547, 0.7556], ["Ta", 0.6737, 0.1784, 0.6085], ["Ta", 0.6533, 0.6698, 0.9402], ["O", 0.4775, 0.1624, 0.9177], ["O", 0.5178, 0.8208, 0.7], ["Sr", 0.829, 0.8413, 0.6141], ["O", 0.3109, 0.108, 0.8321], ["O", 0.6414, 0.9911, 0.9133], ["O", 0.7256, 0.8723, 0.758], ["Ta", 0.7166, 0.5705, 0.6843], ["Ta", 0.6374, 0.971, 0.8772], ["O", 0.9985, 0.0062, 0.711], ["Sr", 0.2779, 0.4889, 0.9391], ["O", 0.8024, 0.6556, 0.6516], ["O", 0.9982, 0.493, 0.9654], ["O", 0.1915, 0.4727, 0.6292], ["Ta", 0.1924, 0.1641, 0.8077], ["Ta", 0.0338, 0.108, 0.6789], ["Ta", 0.4916, 0.8297, 0.6066], ["O", 0.9296, 0.7749, 0.8559], ["Sr", 0.6423, 0.4646, 0.6125], ["O", 0.5288, 0.178, 0.6309], ["O", 0.1666, 0.8295, 0.584], ["O", 0.3504, 0.1868, 0.5815], ["Sr", 0.5035, 0.9871, 0.6675], ["Ta", 0.5037, 0.3119, 0.9391], ["O", 0.7552, 0.8899, 0.8669], ["O", 0.6483, 0.8317, 0.5823], ["O", 0.3847, 0.3702, 0.6293], ["O", 0.527, 0.5312, 0.6881], ["Sr", 0.8662, 0.2487, 0.7711], ["O", 0.0927, 0.2606, 0.7888], ["O", 0.1347, 0.2998, 0.9667], ["O", 0.0454, 0.0863, 0.8838], ["O", 0.0131, 0.0136, 0.8172], ["O", 0.002, 0.0177, 0.5845], ["O", 0.4261, 0.9116, 0.7936], ["O", 0.7943, 0.3525, 0.8128], ["O", 0.3235, 0.0335, 0.6836], ["Sr", 0.7947, 0.0713, 0.9509], ["O", 0.8693, 0.1203, 0.6729], ["O", 0.81, 0.6669, 0.9674], ["O", 0.5016, 0.9912, 0.5828], ["O", 0.6536, 0.4991, 0.9243], ["Sr", 0.555, 0.1237, 0.8261], ["O", 0.2631, 0.1436, 0.7737], ["Ta", 0.9398, 0.5438, 0.8063], ["Sr", 0.9134, 0.3677, 0.6783], ["Sr", 0.1265, 0.5793, 0.7318], ["O", 0.4522, 0.9057, 0.8632], ["O", 0.3529, 0.8217, 0.6316], ["Sr", 0.9643, 0.6502, 0.9373], ["O", 0.8274, 0.307, 0.6295], ["O", 0.1422, 0.8123, 0.7374], ["O", 0.8219, 0.6593, 0.5845], ["O", 0.5128, 0.6706, 0.9199], ["O", 0.8782, 0.6719, 0.7955], ["O", 0.4962, 0.6695, 0.6252], ["O", 0.5346, 0.7187, 0.7973], ["Sr", 0.1698, 0.2711, 0.7399], ["Sr", 0.092, 0.6323, 0.6154], ["O", 0.196, 0.3533, 0.5813], ["Sr", 0.4145, 0.2689, 0.6703], ["Sr", 0.9449, 0.8309, 0.7532], ["O", 0.6484, 0.3289, 0.9668], ["O", 0.6905, 0.3856, 0.6843]]}, "definitions": "The barrier for holes is the channel's valence edge less the insulator's, and that for electrons is the insulator's conduction edge less the channel's. By our own rule, the glass's valence edge passes over one filled level for every 20 anions, which in oxides usually puts it 0.2 to 0.7 eV under the highest, and with nitrogen can put it further. Its conduction edge passes over up to as many empty levels that are spread over fewer than ten atoms.", "run_times": ["r²SCAN and HSE06 on the channel's crystal (8 atoms): 8 s on 16 vCPUs (Intel Xeon).", "melt, quench and vibrations of the glass with PET-MAD, 6 runs (98 atoms): 1,728 to 2,597 s each on 4 vCPUs (AMD EPYC).", "r²SCAN relaxation of the glass in the DFT code, 6 runs (98 atoms): 330 to 1,029 s each on 16 vCPUs (AMD EPYC, Intel Xeon).", "levels of the glass in the DFT code, once with HSE06 and twice with dielectric-dependent PBE0, 6 runs (98 atoms): 235 to 674 s each on 16 vCPUs (AMD EPYC, Intel Xeon).", "melt and quench of the insulator on the channel with PET-MAD, 10 runs (278 atoms): 995 to 1,863 s each on 16 vCPUs (AMD EPYC).", "r²SCAN relaxation of the stack in the DFT code, 10 runs (374 atoms): 281 to 1,014 s each on 16 vCPUs (AMD EPYC, Intel Xeon)."]}